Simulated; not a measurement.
{"formula": "NiIrAu", "space_group": "P4/nmm", "property": "Mössbauer parameters", "of": {"nucleus": "197Au"}, "method": {"name": "r²SCAN", "program": "dft", "known_error": "Those of linear gold(I) were 11 to 38% too small, and those of square-planar gold(III) up to 1.9 mm/s off, most of all where the measured one is near zero. These runs use the DFT code's usual PAW data, as the ground state did."}, "notes": ["The hyperfine field rests on the calculated magnetic order, leaves out its orbital and dipolar parts, which can be as large, and isn't given as a value. It has hardly been tested at this nucleus, and may be several times off.", "Spin–orbit coupling is left out, which can move the gradients at and beside Ir and Au. In our tests it moved some heavy elements' by next to nothing, and Bi's in Bi₂Se₃ by over half.", "The gradients are those of the magnetic state, whose order, uneven filling of the orbitals or slight distortion can give a site a gradient or an asymmetry that the structure's symmetry forbids.", "The remaining notes are on the crystal's structure and ground state.", "r²SCAN can give a metal moments that are too large, or that the real one lacks, and can choose the wrong order."], "values": {"sites": {"Au": {"isomer_shift_mm_per_s": null, "quadrupole_splitting_mm_per_s": 0.85, "Vzz_1e21_V_per_m2": 7.98, "asymmetry": 0, "Vzz_axis": "along c", "contact_hyperfine_field_T": null}}}, "structure": {"origin_choice": 2, "cell": {"a": 2.735, "c": 11.349}, "sites": [["Ni", "2c", 0.25, 0.25, 0.2316], ["Ir", "2c", 0.25, 0.25, 0.9173], ["Au", "2c", 0.25, 0.25, 0.6015]], "relaxed_in": "r²SCAN", "starting_structure": "a calculated one from the Alexandria database"}, "ground_state": {"method": "r²SCAN", "program": "dft", "energy_above_hull_meV_per_atom": 68, "magnetic_order": "antiferromagnetic"}, "notes_on_the_results": {"notes": ["The parameters are for atoms at rest. Velocities are for the γ ray of 77.3 keV. The splitting has the sign of eQVzz, for the ground level's tabulated quadrupole moment Q of +547 mb (Stone, IAEA, INDC(NDS)-0833, 2021).", "At Au the isomer shift comes out as +0.85 mm/s.", "At Au the calculation gives a contact hyperfine field of size 40.4 T.", "By Löwdin's projections in the DFT code, Au's d orbitals hold 9.74 electrons, and dxy + dx²−y² − (dxz + dyz)/2 − dz² is −0.01, with z along the axis of Vzz. These counts move charge from anions to cations, so they compare only between sites with like neighbours, and to about 0.03 electron. A positive imbalance makes Vzz more positive, but uneven p orbitals, which aren't counted, often outweigh it.", "The isomer shift is against a source in Pt, from the density at the nucleus by a straight line that is fitted to the measured shifts of 12 sites. It misses those by nearly a fifth of their range, so the shift isn't given as a value."]}, "run_times": {"this_property": ["r²SCAN single point with electric field gradients (12 atoms, 1,156 k-points, spin-polarised): 1.9 min on 16 vCPUs (Intel Xeon).", "r²SCAN single point with electric field gradients on a coarser k-mesh as a check (12 atoms, 676 k-points, spin-polarised): 75 s on 4 vCPUs (Intel Xeon).", "r²SCAN single point (12 atoms, 648 k-points, spin-polarised): 54 s on 16 vCPUs (AMD EPYC).", "Together these used 50 vCPU-minutes."]}}